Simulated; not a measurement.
{"formula": "HfV2O7", "space_group": "Pa-3", "property": "Seebeck coefficient against doping and temperature", "of": {"carriers": "holes"}, "method": {"name": "Boltzmann equation at a constant relaxation time, on HSE06's bands with spin–orbit coupling, as our own script fitted them to its levels and r²SCAN's", "program": "The DFT code and BoltzTraP2 26.3.1", "known_error": "In our only tests with gaps over 1 eV in r²SCAN, on three oxides and TiCoSb, whose gaps reach 2.2 eV, it fell short of all 14 measured coefficients, typically by a third. Our checks add no k-points between the lines that a note describes, so a value can occasionally be off by several times what they show, above all where many bands cross near an edge, as in a supercell."}, "notes": ["Each mass is that of one parabolic band with as many holes and the same conductivity or Seebeck coefficient.", "While one sign of carrier conducts, the coefficient depends on how the relaxation time changes with energy, and not on its length. The second set of values has scattering in proportion to the density of states, which in doped crystals missed measurements by more, nearly always falling short, and sometimes had the wrong sign.", "Doping only moves the Fermi level in the static crystal's bands, which is crude at 10²¹ per cm³. Phonon drag and polarons are left out, and whether the crystal can be so doped or so heated isn't calculated.", "The remaining notes are on the crystal's structure and ground state.", "In our tests on thirteen oxides of pentavalent V, the gap in r²SCAN was from 13% narrower than the measured one to 30% wider, and more often wider."], "caution": "Some of these results are doubtful; see the notes after them.", "structure": {"cell": {"a": 8.874}, "sites": [["Hf", "4a", 0, 0, 0], ["V", "8c", 0.3854, 0.3854, 0.3854], ["O", "4b", 0.5, 0.5, 0.5], ["O", "24d", 0.0634, 0.7039, 0.4078]], "relaxed_in": "r²SCAN", "starting_structure": "a calculated one from the Materials Project"}, "values": {"net_doping_per_cm3": [1e+18, 1e+19, 1e+20, 1e+21], "seebeck_coefficient_microvolt_per_K": {"300 K": [784, 586, 387, 187], "600 K": [814, 616, 417, 215], "900 K": [842, 644, 445, 245]}, "seebeck_coefficient_with_scattering_by_density_of_states_microvolt_per_K": {"300 K": [787, 589, 391, 196], "600 K": [818, 619, 420, 218], "900 K": [838, 640, 441, 241]}, "conductivity_over_relaxation_time_1e18_per_ohm_m_s": {"300 K": [0.0045, 0.045, 0.45, 4.3], "600 K": [0.0035, 0.035, 0.35, 3.3], "900 K": [null, null, null, null]}, "fermi_level_below_the_valence_band_top_eV": {"300 K": [-0.18, -0.13, -0.06, 0.0], "600 K": [-0.41, -0.29, -0.17, -0.04], "900 K": [-0.65, -0.47, -0.29, -0.1]}, "conductivity_mass_in_electron_masses": {"300 K": [6.3, 6.3, 6.3, 6.5], "600 K": [8.0, 8.0, 8.1, 8.5], "900 K": [null, null, null, null]}, "seebeck_mass_in_electron_masses": {"300 K": [9.5, 9.5, 9.4, 8.6], "600 K": [6.0, 6.0, 5.9, 5.5], "900 K": [5.0, 5.0, 4.9, 4.7]}, "highest_power_factor_over_relaxation_time_1e10_W_per_m_K2_s": {"300 K": 15, "600 K": 15, "900 K": null}, "doping_at_that_power_factor_per_cm3": {"300 K": 1e+21, "600 K": 1e+21, "900 K": null}, "seebeck_coefficient_at_that_power_factor_microvolt_per_K": {"300 K": 187, "600 K": 215, "900 K": null}, "gap_of_these_bands_eV": 4.14}, "ground_state": {"method": "r²SCAN", "program": "dft", "energy_above_hull_meV_per_atom": 0, "magnetic_order": "none"}, "notes_on_the_results": {"notes": ["The holes are so heavy that they may hop rather than move in bands, which the calculation assumes.", "The bands are r²SCAN's, corrected by a fit to HSE06's own levels at 26 k-points. Near the edges the fit misses a point that is left out of it by about 2 meV, on average.", "The bands have a gap of 4.14 eV, against a gap of 3.04 eV in r²SCAN with spin–orbit coupling.", "Within 0.3 eV of their top, the valence bands have maxima at a point near k = (0.27, 0, 0) (one valley), at X (3 valleys, 0.02 eV lower), at Γ (one valley, 0.04 eV lower), at M (3 valleys, 0.14 eV lower) and further off at other points. Here k is in the reciprocal axes of the conventional cell. Valleys with a barrier of under 15 meV between them count as one. Where two bands cross, the interpolation can make the crossing look like a valley.", "The sums count the calculated bands' states within 1.2 eV of the band edges, with BoltzTraP2's limit on the Fermi function's argument (fd._FD_XMAX) set to 60. For the second set, our script finds the mean squared velocity at each energy in bins of 0.005 meV, on up to eight randomly shifted k-meshes.", "BoltzTraP2 interpolated the bands from 99 k-points that symmetry leaves distinct, and misses further points near the edges by about 1 meV. The crystal's lattice planes lie up to 8.9 Å apart, so each k-point near a band edge was put on a line of 12 across the zone, at right angles to those planes. As a check, the sums were repeated with lines of half as many, with other random shifts. That changes the given tables of Seebeck coefficients and conductivities by 5% or less, with a coefficient's size taken as at least 86 μV/K and at most 500. Any that it changes by over 5%, or doesn't give, is null, as is an axis's coefficient wherever its conductivity is. So is any mass or power factor that rests on one, or itself changes by over 10%, or whose best doping isn't settled.", "The highest power factor is sought among the dopings of 10¹⁷ to 10²¹ per cm³ that give the coefficient the carriers' own sign, and leave the Fermi level within 0.5 eV of the gap. At 300 and 600 K it is still rising at one of those limits."]}, "run_times": {"this_property": ["r²SCAN+SOC single point with band energies, 3 runs (40 atoms, 3×3×3 k-mesh): from 25 s (bands at 4 k-points) to 93 s (bands at 37 k-points) on 16 vCPUs (AMD EPYC), summing to 2.5 min.", "Gaussian-process model of a hybrid's correction to the bands, 3 runs: 1 s each on 4 vCPUs, summing to 3 s.", "HSE06+SOC single point with band energies, 4 runs (40 atoms, 2×2×2 k-mesh, light settings): from 7.2 min (bands at 4 k-points) to 9.3 min (bands at 6 k-points) on 8 vCPUs (AMD EPYC), summing to 34 min.", "r²SCAN+SOC single point with band energies, 2 runs (40 atoms, 3×3×3 k-mesh, bands at 40 k-points): 4.5 to 7.3 min each on 16 vCPUs (Intel Xeon).", "BoltzTraP2, band interpolation and Boltzmann transport, 2 runs (40 atoms, 36 bands): 23 s (35 irreducible k-points) and 26 s (99 irreducible k-points) on 4 vCPUs (AMD EPYC).", "BoltzTraP2, band interpolation and search for valleys (40 atoms, 36 bands, 25 irreducible k-points): 3 s on 4 vCPUs (AMD EPYC).", "Together these used 8.5 vCPU-hours."]}}